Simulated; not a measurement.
{"formula": "CaBi3O(PO4)3", "space_group": "P2_1/m", "property": "orbital make-up of the electronic states", "method": {"name": "r²SCAN, with Löwdin's projections of the states", "program": "our DFT code", "known_error": "In our tests on 61 crystals, our DFT code and VASP agreed within 0.05 eV on a centre and 1 point on a share nine times in ten, but another choice of orbitals often changes a share by 10 to 60% of itself, and typically moves a centre by 0.1 eV, or by 0.3 for an early metal's d and 0.7 for a metal's p."}, "notes": ["Our DFT code projects the states on free atoms' orbitals, made orthogonal by Löwdin's method, and our own script averages over energy, so counts and shares are approximate.", "A shell's centre is the mean energy of the middle 80% of its filled states, over all its element's atoms, and its marks are the means around their 10% and 90% points. Its count includes its share of the bonds, so a formally empty shell has one too.", "What a shell has below the lowest energy that is counted, as in the 2s bands of N, O and F, is left out, so its count can be short.", "Energies are from the valence-band top, and states are counted down to −12 eV, or −17 for Bi 6s. A shell may have gaps between its marks, so its centre is a mean and needn't be a level. Weight in a distant band can pull a mark far out, and the centre too.", "The shares of the highest filled and the lowest empty state are means over any states that are degenerate with them. Those within 0.3 eV can differ, since a flatter band nearby can outweigh that state.", "The rest of the states lies in shells that aren't named, such as most elements' outer s, or in no orbital, as between the atoms. Most metals' empty p shells aren't projected on, so their neighbours' counts and shares take in part of that weight.", "The empty d shell of Ca is projected on for the shares, and not for the counts.", "The d shell of Ca is wide enough to take in part of the neighbours' states, so its weight in the filled states can be too high.", "These states are calculated without spin–orbit coupling, which would split Bi 6p.", "The remaining notes are on the crystal's structure and ground state.", "With spin–orbit coupling a gap in r²SCAN is usually too narrow, so it needn't be nearer the real one than the gap without."], "caution": "The crystal's structure or ground state is in some doubt; see the notes after the results.", "values": {"filled_shells": {"Bi 6s": {"electrons_per_atom": 1.8, "centre_eV": -8.65, "lower_mark_eV": -11.2, "upper_mark_eV": -1.3}, "Bi 6p": {"electrons_per_atom": 1.2, "centre_eV": -4.99, "lower_mark_eV": -7.8, "upper_mark_eV": -2.2}, "P 3p": {"electrons_per_atom": 1.1, "centre_eV": -5.85, "lower_mark_eV": -7.1, "upper_mark_eV": -3.6}, "O 2p": {"electrons_per_atom": 5.1, "centre_eV": -3.64, "lower_mark_eV": -7.2, "upper_mark_eV": -1.4}}, "shares_within_0.3_eV_of_the_valence_band_top_percent": {"O 2p": 76, "Bi 6s": 19, "Bi 6p": 2, "the rest": 2}, "shares_within_0.3_eV_of_the_conduction_band_bottom_percent": {"Bi 6p": 73, "O 2p": 16, "Ca 3d": 1, "P 3p": 1, "the rest": 9}, "shares_of_the_highest_filled_state_percent": {"O 2p": 78, "Bi 6s": 19, "the rest": 2}, "shares_of_the_lowest_empty_state_percent": {"Bi 6p": 74, "O 2p": 13, "Ca 3d": 1, "P 3p": 1, "the rest": 10}}, "structure": {"cell": {"a": 7.223, "b": 7.052, "c": 11.511, "beta": 97.97}, "sites": [["Ca", "2e", 0.3587, 0.25, 0.8181], ["Bi", "2a", 0, 0, 0], ["Bi", "2e", 0.2756, 0.25, 0.2556], ["Bi", "2e", 0.7583, 0.25, 0.4382], ["P", "2e", 0.2659, 0.25, 0.5387], ["P", "2e", 0.6564, 0.25, 0.1136], ["P", "2e", 0.777, 0.25, 0.753], ["O", "2e", 0.0882, 0.25, 0.4463], ["O", "2e", 0.1677, 0.25, 0.0772], ["O", "2e", 0.4367, 0.25, 0.4693], ["O", "2e", 0.524, 0.25, 0.0015], ["O", "2e", 0.5631, 0.25, 0.2295], ["O", "2e", 0.8415, 0.25, 0.6316], ["O", "2e", 0.9554, 0.25, 0.8482], ["O", "4f", 0.2209, 0.5681, 0.8732], ["O", "4f", 0.2722, 0.0751, 0.6192], ["O", "4f", 0.3415, 0.5752, 0.2273]], "relaxed_in": "r²SCAN", "starting_structure": "a calculated one from the Materials Project"}, "ground_state": {"method": "r²SCAN", "program": "our DFT code", "energy_above_hull_meV_per_atom": 95, "magnetic_order": "none"}, "notes_on_the_results": {"notes": ["The remaining notes are on the crystal's structure and ground state.", "The crystal's relaxation moved far from the starting structure.", "The ground state's band edges weren't searched for again with spin–orbit coupling, so its gap with that may be too wide.", "Without spin–orbit coupling, a wide gap in r²SCAN of an oxide of Bi is typically within about 10% of the measured edge of absorption."]}, "run_times": {"this_property": ["Our DFT code, r²SCAN single point with density of states, 2 runs (40 atoms, 48 k-points, 320-point k-mesh for the density of states): 81 to 83 s each on 16 vCPUs (AMD EPYC).", "Of these, the runs added for the analysis of the shells (methods run: r²SCAN) used 22 vCPU-minutes.", "Of these, the runs added for the analysis of the band edges (methods run: r²SCAN) used 22 vCPU-minutes.", "A calculation may also rest on runs that weren't added for it."]}}